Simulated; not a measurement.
{"formula": "Cu2GeS3", "space_group": "Imm2", "property": "dilute substitutional solute", "of": {"solute": "Ga"}, "method": {"name": "r²SCAN supercell, relaxed in a fixed cell and corrected for its strain", "program": "dft", "known_error": "In pure non-magnetic metals, plain r²SCAN missed 22 measured heats of solution by 0.13 eV on average and up to 0.5, 32 changes of volume by 0.6 Å³ and up to 3.8, with transition metals' the worst, and 18 bindings with a vacancy by 0.07 eV and up to 0.2, and all three heats at saturation were 0.3 to 0.7 eV too high; no compound was checked."}, "notes": ["One atom of Ga took the place of one of Ge or Cu or S in a supercell of 54 atoms that repeats every 11.1 Å, and the atoms were relaxed in the fixed cell. Each of four unlike sites was calculated.", "An element's sites are numbered in the order in which the structure lists them.", "The remaining notes are on the crystal's structure and ground state.", "r²SCAN puts Cu's and Ag's filled d levels too high, so such a compound's gap is typically 0.6 to 1.1 eV too narrow, and can close."], "caution": "Some of these results are doubtful; see the notes after them.", "structure": {"cell": {"a": 3.748, "b": 11.105, "c": 5.277}, "sites": [["Cu", "4d", 0, 0.3334, 0], ["Ge", "2a", 0, 0, 0.0304], ["S", "2b", 0, 0.5, 0.2591], ["S", "4d", 0, 0.1678, 0.2562]], "relaxed_in": "r²SCAN", "starting_structure": "a calculated one from the Materials Project"}, "values": {"replaces": "Ge", "heat_of_solution_from_its_element_eV": -1.29, "chemical_potential_of_the_replaced_atom_for_that_heat_from_its_element_eV": 0.0, "heat_of_solution_at_saturation_eV": 0.0, "change_of_volume_Å3_per_solute_atom": -1.0}, "ground_state": {"method": "r²SCAN", "program": "dft", "energy_above_hull_meV_per_atom": 11, "magnetic_order": "none"}, "notes_on_the_results": {"notes": ["Its heat of solution on Ge is −1.29 eV, counted from α-Ga (space group Cmce), so dissolving it gives off heat. That is for the growth of the host that favours the solute most, with a chemical potential, counted from the element at 0 K, of 0.00 eV for Ge, in equilibrium with elemental Ge. The heat would be 0.37 eV on Cu, 0.65 eV on S1 and 1.51 eV on S2, in the growth that favours each. At saturation the heat on Ge is 0.00 eV, with chemical potentials, counted from the elements at 0 K, of −1.29 eV for Ga and 0.00 eV for Ge, in equilibrium with elemental Ge, solid GeS₂ from the Materials Project, solid Cu₅Ge₂S₇ (structure by analogy) and solid CuGaS₂ from the Materials Project. That heat depends on how stable solid Cu₅Ge₂S₇ really is, for which only a predicted structure was used. With little or no cost even then, it may dissolve far beyond the dilute limit, or form a compound that isn't listed.", "With the Ga on Ge, relaxing moves the nearest atoms: 4 S by 0.02 Å outwards. The Ga stays on the site, and as nearest neighbours has 4 S at 2.23 to 2.38 Å. By the cell's stress and the host's bulk modulus, each atom of Ga would shrink the crystal by 1.0 Å³, or 6% of a mean atom's volume. This state has no moments, and no run started with one on the solute.", "On Cu the Ga would change the volume by +13.4 Å³, and has 4 S at 2.29 to 2.37 Å. On S1 it would change the volume by +5.9 Å³, and has 2 Cu at 2.43 Å and 2 Ge at 2.52 Å. On S2 it would change the volume by +10.1 Å³, and has 3 Cu at 2.43 to 2.46 Å and 1 Ge at 2.59 Å.", "No site between the atoms was calculated. Each cell was relaxed again after the Ga had been pushed 0.3 Å off its place, so that no symmetry could hold it. That gained no more than 0.02 eV. A lower form may still have been missed. Zero-point motion and the entropy of vibrations are left out.", "Only the neutral solute was calculated. The host's bands only touch or overlap slightly, so the real crystal may have a gap, and a charged solute may then cost less."]}, "run_times": {"this_property": ["Choice of a supercell: 4 s on 16 vCPUs (AMD EPYC).", "r²SCAN single point (6 atoms, 1,296 k-points): 27 s on 4 vCPUs (AMD EPYC).", "r²SCAN single point, 2 runs (6 atoms, 1,296 k-points): 26 s each on 4 vCPUs (AMD EPYC).", "r²SCAN single point, 10 runs (54 atoms): from 37 s (16 k-points, spin-polarised) to 4.1 min (144 k-points) on 16 vCPUs (AMD EPYC), summing to 16 min.", "r²SCAN relaxation in a fixed cell, 13 runs (54 atoms, 16 k-points): from 26 s (5 steps) to 82 s (9 steps) on 16 vCPUs (AMD EPYC), summing to 9.3 min.", "Together these used 6.9 vCPU-hours.", "Its runs, timed or not, include those on the perfect crystal, but not any shared ones behind its elements' energies and its competing phases."]}}